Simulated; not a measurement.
{"formula": "Cs4Sb2O5", "space_group": "Cm", "property": "large polarons", "method": {"name": "r²SCAN+rVV10, by Fröhlich's model and Feynman's solution of it, from the band masses, the Born charges and the vibrations at Γ, with the response to a field in r²SCAN", "program": "dft", "known_error": "In our tests on six simple semiconductors and halides, the electrons' coupling lay within 20% of the value that follows from measurements in five (listed by Devreese, arXiv:cond-mat/0004497) and was half of it in CuCl (whose measured phonon we took from memory), and holes, edges of d or f bands and compounds of Pb, Bi or Po weren't tested."}, "notes": ["Spin–orbit coupling is left out. Where an edge is made of the levels of Sb, other than s levels, it can change that carrier's mass severalfold, and the other values change with the mass.", "Masses are in electron masses, at the polar phonons' energy from each band edge, and α is the Fröhlich coupling. The model leaves out short-range forces, which can trap a carrier whatever its α.", "Here k is in the reciprocal vectors of the cell that is given.", "The remaining notes are on the crystal's structure and ground state.", "A real form can lie above another if it is made at high pressure or temperature. DFT can also misrank two forms, as r²SCAN puts rutile above anatase, and hcp Co above bcc.", "The gap in r²SCAN+rVV10 is typically 20 to 30% too narrow, by our tests."], "caution": "Some of these results are doubtful; see the notes after them.", "values": {"electron_frohlich_coupling": null, "electron_polaron_binding_meV": null, "electron_polaron_mass_m_e": null, "hole_frohlich_coupling": null, "hole_polaron_binding_meV": null, "hole_polaron_mass_m_e": null, "mean_longitudinal_polar_phonon_meV": null}, "structure": {"cell": {"a": 10.508, "b": 6.895, "c": 8.115, "beta": 99.52}, "sites": [["Cs", "2a", 0, 0, 0], ["Cs", "2a", 0.0089, 0, 0.5127], ["Cs", "2a", 0.3316, 0, 0.3497], ["Cs", "2a", 0.6623, 0, 0.6506], ["Sb", "2a", 0.3585, 0, 0.8399], ["Sb", "2a", 0.6562, 0, 0.1825], ["O", "2a", 0.5419, 0, 0.9602], ["O", "4b", 0.0861, 0.2854, 0.287], ["O", "4b", 0.378, 0.2131, 0.6957]], "relaxed_in": "r²SCAN+rVV10", "starting_structure": "a calculated one from the Materials Project"}, "ground_state": {"method": "r²SCAN+rVV10", "program": "dft", "energy_above_hull_meV_per_atom": 11, "magnetic_order": "none"}, "notes_on_the_results": {"notes": ["A polar vibration is so soft that the coupling depends on small errors in the forces. The lowest polar one lies at 22 cm⁻¹, and its kinetic energy is 74% O and 26% Cs. Adding (2.5 meV)² to the square of each vibration's energy changes the coupling by more than our limit of 8%.", "ε∞ is 3.22 and ε₀ is 9.20, and 1/ε∞ − 1/ε₀, as a mean over directions, is 0.201. The longitudinal polar modes that screen most lie between 9 and 84 meV. One mean stands for them only roughly. Of all this, only ε∞ counts as a value.", "Electrons, at Γ: the conductivity mass is 1.0, and α uses ⟨√m⟩² = 1.3. Summed over the polar modes, α is 6.09, and with a mean phonon of 23 meV the length √(ħ/2mω) is 11.2 Å. The polaron is bound by 158 meV, and its mass is 36. With the band's anisotropy, the coupling is taken to add to the polaron's mass as α = 8.16 would in a round band. By direction and band, the masses run from about 0.42 to 3.1 or more, so one mass stands for them only roughly. The polaron's binding and mass are unsure, since so strongly coupled a carrier may well trap itself and hop, which a large polaron's model doesn't describe. Another valley at a point near k = (0.01, 0.2, −0.5), 0.06 eV further from the gap, is left out. None of these numbers for the electrons counts as a value, since they rest on that soft vibration.", "Holes, at Γ: the conductivity mass is 1.9, and α uses ⟨√m⟩² = 2.0. Summed over the polar modes, α is 7.46, and with a mean phonon of 23 meV the length √(ħ/2mω) is 9.1 Å. The polaron is bound by 206 meV, and its mass is 49. The polaron's binding and mass are unsure, since so strongly coupled a carrier may well trap itself and hop, which a large polaron's model doesn't describe. Another valley at a point near k = (0.01, 0.42, −0.49), 0.06 eV further from the gap, is left out. None of these numbers for the holes counts as a value, since they rest on that soft vibration.", "The lowest vibration at Γ, at 22 cm⁻¹, is too near zero to tell whether the crystal would distort.", "The stiffness against its softest strain is too small, or too uncertain, to tell whether the structure is mechanically stable.", "The remaining notes are on the crystal's structure and ground state.", "The crystal lies 11 meV per atom above another structure of this formula, one built by analogy with a form of Rb₄Sb₂O₅, in space group Pnma."]}, "run_times": {"this_property": ["r²SCAN+rVV10 finite-difference Γ-point phonons with their ground state (11 atoms, 36 k-points): 83 s on 16 vCPUs (AMD EPYC).", "r²SCAN DFPT permittivity and Born charges with their ground state (11 atoms, 36 k-points, further k-points of its own for the field's response): 15 s on 16 vCPUs (AMD EPYC).", "r²SCAN+rVV10 single point with band energies (11 atoms, 36 k-points, bands at 105 k-points): 13 s on 16 vCPUs (AMD EPYC).", "r²SCAN+rVV10 single point with band energies, 6 runs (11 atoms, 36 k-points): from 12 s to 14 s (both of those: bands at 15 k-points) on 4 vCPUs (AMD EPYC), summing to 81 s.", "Together these used 35 vCPU-minutes."]}}